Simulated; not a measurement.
{"material": "amorphous Sb₃₃Ge₃₁Se₃₆", "family": "infrared chalcogenide glasses", "design": {"base": "Ge", "second": "Se", "second_percent": 36, "third": "Sb", "third_percent": 33, "fourth": null, "fourth_percent": 0}, "nominal_atomic_percent": {"Ge": 31.0, "Sb": 33.0, "Se": 36.0}, "method": "One cell of this glass, which learned potentials quenched from the melt and DFT then relaxed. One cell's values scatter about the glass's. The melts were cooled under a load, which was chosen to bring six trial glasses near their measured densities. So fast a quench leaves more disorder than a real glass has, and the composition may really crystallise or unmix. VASP then calculated the cells in r²SCAN+rVV10 at one k-point, without spin. A cell counts as relaxed if no force is over 0.15 eV/Å. A learned potential proposes how the ions follow a strain or a field, and directions in which it slides are pinned. That can leave one cell's modulus a fifth too high. The moduli are Voigt's averages, an upper bound. Neighbours are counted within 0.4 Å of the sum of their covalent radii but not across four-membered rings, and their means are over the atoms. The mean bond length averages each kind of bond's median. The formation energy is from the elements' crystals and molecules, whose runs had their own cutoff and k-meshes, with no correction. The electrons' responses are plain r²SCAN's. The spectrum is of independent electrons on a finer mesh, with the empty bands raised by HSE06's shift. Tauc's line is fitted where α is 100,000 to 400,000 per cm. The index is at 1550 nm, from that spectrum alone. The index leaves out the defects' absorption, below the Tauc gap or under 0.25 eV in r²SCAN. A nearly gapless cell's index can be a fifth from the others'.", "check_against_measurements": {"summary": "Against measurements on chalcogenide films and glasses, this method's mean error, and its root-mean-square error in a change, were: density 3% low and 4% (32 cases, and 1 with no value); Young's modulus 14% low and 20% (32 cases); index 7% high and 11% (18 cases); dielectric constant κ 4% high and 24% (8 cases, and 2 with no value); Tauc gap 22% low and 29% (27 cases). Over amorphous materials of all sorts, they were 1% high and 2% for 50 bond lengths, and 1% high and 13% for 53 coordination numbers. Between like materials the Tauc gap did no better than predicting no change. There were too few cases to judge dielectric constant κ. No formation energy or thermal conductivity was compared.", "properties": {"density": {"bar": "met", "least_change_taken_as_resolved": "10%"}, "Young's modulus": {"bar": "missed, with an error in a change of 20%, against a bar of 13% and 44% for predicting no change", "least_change_taken_as_resolved": "22%"}, "refractive index": {"bar": "missed, with an error in a change of 11%, against a bar of 3.5% and 22% for predicting no change", "least_change_taken_as_resolved": "13%"}, "mean bond length": {"bar": "missed, with an error in a change of 2.7% among films, against a bar of 2% and 22% for predicting no change", "least_change_taken_as_resolved": "4%"}, "mean coordination number": {"bar": "missed, with an error in a change of 13% (15% among films), against a bar of 10% and 69% for predicting no change", "least_change_taken_as_resolved": "17%"}}, "failed": {"Tauc gap, between like materials": "an error in a change of 29%, against a bar of 9% and 24% for predicting no change"}}, "atoms_in_the_cell": {"Ge": 30, "Sb": 32, "Se": 35}, "density_g_per_cm3": 5.433, "youngs_modulus_gpa": 37.771, "mean_coordination": 2.928, "mean_bond_length_angstrom": 2.62, "formation_energy_ev_per_atom": -0.039, "refractive_index": 4.97, "bulk_modulus_gpa": 24.956, "shear_modulus_gpa": 15.136, "hse06_gap_between_levels_at_gamma_ev": 0.569, "failures": ["It gave no response to a field. Its gap in r²SCAN is under 0.25 eV, which is too narrow for a finite field."], "structure_from_the_learned_potential": {"cubic_cell_side_angstrom": 13.924, "positions_angstrom": {"Ge": [[9.506, 0.537, 11.795], [12.678, 10.605, 5.402], [1.988, 6.766, 4.233], [12.799, 4.904, 3.251], [13.376, 12.152, 0.027], [5.957, 3.027, 6.165], [6.99, 6.687, 12.604], [13.047, 5.383, 11.49], [13.617, 11.344, 8.364], [1.351, 4.563, 9.065], [10.473, 11.12, 4.372], [7.451, 7.362, 4.61], [10.345, 1.346, 0.135], [10.591, 0.183, 9.429], [3.682, 2.525, 7.224], [6.23, 13.641, 7.914], [1.793, 1.308, 4.639], [6.76, 3.12, 9.912], [2.83, 0.299, 7.949], [10.061, 3.5, 1.412], [3.253, 10.742, 13.858], [7.446, 9.878, 0.066], [10.936, 6.917, 6.216], [6.961, 5.351, 6.024], [10.763, 7.645, 11.581], [11.143, 11.141, 13.113], [9.348, 9.517, 2.785], [13.368, 2.743, 9.386], [5.668, 8.998, 3.841], [3.695, 7.847, 11.65]], "Sb": [[3.495, 2.222, 2.692], [5.358, 12.935, 5.453], [2.462, 12.781, 5.712], [9.271, 0.149, 2.321], [5.067, 5.541, 11.184], [8.957, 6.837, 2.459], [9.678, 2.563, 3.966], [6.191, 1.836, 3.793], [4.228, 5.034, 2.062], [3.567, 12.035, 2.207], [2.218, 10.863, 9.212], [1.488, 8.203, 10.168], [0.714, 12.55, 2.434], [2.533, 9.263, 3.679], [12.277, 3.142, 5.22], [1.545, 11.965, 12.178], [9.766, 11.884, 7.997], [12.758, 12.829, 10.39], [2.73, 8.152, 0.237], [2.532, 6.763, 7.656], [0.252, 8.987, 12.905], [4.527, 0.391, 0.693], [2.614, 0.779, 12.509], [5.703, 10.155, 6.311], [9.017, 4.97, 12.87], [8.694, 6.589, 8.763], [7.082, 2.89, 13.82], [2.927, 9.563, 6.581], [0.98, 1.482, 0.793], [5.338, 9.706, 10.678], [7.789, 1.855, 7.691], [13.743, 9.787, 3.083]], "Se": [[1.745, 3.246, 6.043], [11.322, 12.544, 2.623], [4.109, 5.731, 4.65], [7.183, 1.246, 11.563], [8.994, 12.573, 5.582], [13.464, 1.31, 3.843], [11.572, 9.953, 11.054], [5.373, 11.251, 12.819], [6.195, 6.406, 8.085], [0.991, 5.674, 2.384], [12.304, 3.144, 11.563], [3.383, 3.32, 9.435], [12.364, 4.02, 1.113], [12.105, 6.59, 9.69], [9.332, 4.889, 6.727], [11.428, 6.929, 3.708], [12.57, 6.896, 13.322], [9.021, 8.495, 6.099], [12.691, 0.573, 13.517], [12.64, 9.324, 7.436], [7.701, 8.54, 11.209], [0.782, 0.646, 9.602], [7.447, 11.93, 9.079], [11.43, 2.028, 8.139], [6.678, 4.27, 2.528], [4.663, 3.79, 13.139], [10.371, 9.311, 0.566], [6.38, 7.646, 0.799], [8.934, 4.33, 10.283], [7.212, 10.678, 2.581], [9.037, 12.225, 12.618], [13.252, 12.716, 6.407], [4.471, 13.582, 9.548], [1.455, 5.184, 11.445], [0.502, 6.566, 6.063]]}}, "structure_relaxed_by_dft": {"cubic_cell_side_angstrom": 13.928, "positions_angstrom": {"Ge": [[9.494, 0.598, 11.861], [13.05, 10.452, 5.435], [1.889, 6.674, 4.24], [12.678, 4.893, 3.384], [13.285, 12.298, 0.07], [6.011, 3.131, 6.231], [6.933, 6.662, 12.464], [12.994, 5.422, 11.628], [13.523, 11.52, 8.456], [1.228, 4.652, 9.101], [10.705, 11.092, 4.494], [7.566, 7.533, 4.702], [10.372, 1.411, 0.218], [10.462, 0.249, 9.493], [3.745, 2.503, 7.206], [6.292, 13.569, 7.834], [1.838, 1.378, 4.667], [6.716, 2.97, 9.843], [2.768, 0.366, 8.045], [9.813, 3.563, 1.501], [3.339, 10.636, 13.845], [7.424, 9.825, 13.911], [10.975, 6.954, 6.369], [7.037, 5.45, 5.989], [10.737, 7.679, 11.636], [11.167, 11.14, 13.108], [9.4, 9.647, 2.816], [13.239, 2.807, 9.582], [5.728, 8.983, 3.691], [3.645, 7.752, 11.395]], "Sb": [[3.66, 2.016, 2.768], [5.482, 12.929, 5.353], [2.6, 12.853, 5.645], [9.283, 13.82, 2.163], [5.069, 5.414, 10.957], [9.064, 6.911, 2.578], [9.662, 2.224, 3.952], [6.438, 1.993, 3.838], [4.073, 4.832, 2.078], [3.646, 11.961, 2.203], [2.134, 11.043, 9.204], [1.391, 8.338, 10.01], [0.78, 12.458, 2.406], [2.516, 9.047, 3.372], [12.247, 2.957, 5.224], [1.506, 11.836, 12.247], [9.844, 11.888, 8.058], [12.587, 12.934, 10.544], [3.012, 7.985, 0.127], [2.56, 6.985, 7.678], [0.321, 8.908, 13.436], [4.632, 0.273, 0.672], [2.646, 0.621, 12.53], [5.509, 10.136, 6.198], [8.975, 4.964, 12.818], [8.75, 6.577, 8.824], [7.024, 2.94, 13.785], [2.645, 9.667, 6.316], [1.061, 1.601, 0.77], [5.336, 9.678, 10.5], [7.864, 1.77, 7.652], [13.82, 9.608, 2.417]], "Se": [[1.791, 3.337, 6.033], [11.452, 12.563, 2.676], [4.105, 5.787, 4.563], [7.115, 1.209, 11.607], [9.22, 12.685, 5.661], [13.581, 1.428, 3.637], [11.664, 9.913, 11.109], [5.404, 11.205, 12.692], [6.26, 6.57, 8.064], [0.877, 5.518, 2.438], [12.035, 3.269, 11.671], [3.222, 3.267, 9.453], [12.151, 4.018, 1.266], [12.061, 6.542, 9.757], [9.382, 4.93, 6.665], [11.44, 7.005, 3.848], [12.421, 6.837, 13.483], [9.125, 8.599, 6.245], [12.737, 0.724, 13.515], [12.668, 9.415, 7.678], [7.678, 8.543, 11.069], [0.529, 0.717, 9.932], [7.459, 11.777, 8.969], [11.357, 2.068, 8.245], [6.635, 4.423, 2.489], [4.626, 3.787, 13.067], [10.452, 9.336, 0.617], [6.353, 7.616, 0.682], [8.879, 4.259, 10.226], [7.232, 10.749, 2.444], [9.063, 12.253, 12.672], [13.301, 12.753, 6.411], [4.6, 13.643, 9.508], [1.383, 5.15, 11.556], [0.445, 6.63, 6.122]]}}, "run_times": ["melt and quench on a learned NEP in LAMMPS, and an anneal on PET-MAD-S 1.6, 6 runs (97 to 103 atoms): 792 to 976 s each on 4 vCPUs (AMD EPYC, Intel Xeon).", "r²SCAN+rVV10 relaxation in VASP, 6 runs (97 to 103 atoms): 463 to 901 s each on 16 vCPUs (AMD EPYC, Intel Xeon).", "r²SCAN response to a field in VASP, with no result, 3 runs: 62 to 9,658 s each on 16 vCPUs (AMD EPYC).", "r²SCAN+rVV10 elastic constants in VASP, 6 runs (97 to 103 atoms): 694 to 1,310 s each on 16 vCPUs (AMD EPYC).", "HSE06 levels in VASP, 4 runs (97 to 103 atoms): 150 to 316 s each on 16 vCPUs (AMD EPYC, Intel Xeon).", "r²SCAN optical spectrum in VASP, 4 runs (97 to 103 atoms): 367 to 705 s each on 16 vCPUs (AMD EPYC, Intel Xeon).", "r²SCAN response to a field in VASP (103 atoms): 2,092 s on 16 vCPUs (Intel Xeon).", "r²SCAN+rVV10 force constants in VASP (103 atoms): 703 s on 16 vCPUs (AMD EPYC)."]}